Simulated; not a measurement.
{"formula": "Zn0.867Sn0.133S", "space_group": "F-43m", "property": "random alloy", "of": {"alloy": "Zn1-xSnxS", "x": 0.133}, "method": {"name": "r²SCAN on a special quasirandom cell of 90 atoms, at 0 K and without the entropy of mixing; the gap is HSE06's without spin–orbit coupling, self-consistent on one k-point, plus what a dense mesh adds in the end members, and with degenerate band edges averaged", "program": "The DFT code, and icet 4.0 for the arrangement", "known_error": "In our tests on 14 alloys of tetrahedral semiconductors, the gap (with spin–orbit coupling, where that was calculated) was on average 0.2 eV narrower than the measured one (mostly at low temperature)."}, "notes": ["The distances are means over each shared site's 4 nearest atoms in the structure that is given, and leave out any bond that the cell has formed since.", "The formation energy is relative to hcp Zn, grey Sn and orthorhombic S₈."], "caution": "Some of these results are doubtful; see the notes after them.", "structure": {"cell": {"a": 5.484}, "sites": [[{"Zn": 0.867, "Sn": 0.133}, "4a", 0, 0, 0], ["S", "4c", 0.25, 0.25, 0.25]], "relaxed_in": "r²SCAN", "starting_structure": "one between the relaxed ZnS and SnS, both begun in the structure of ZnS, which is a measured one from the Crystallography Open Database"}, "values": {"band_gap_eV": 2.02, "band_gap_with_spin_orbit_eV": null, "gap_type": null, "bowing_at_this_x_eV": null, "end_members_gaps_in_this_structure_eV": {"ZnS": 3.38, "SnS": 0.47}, "mixing_energy_meV_per_atom": 34.9, "interaction_parameter_eV_per_shared_site": 0.603, "formation_energy_eV_per_atom": -0.828, "density_g_per_cm3": 4.21, "volume_Å3_per_atom": 20.6, "volume_above_vegards_law_percent": -2.7, "mean_lengths_of_the_given_structures_bonds_Å": {"Zn–S": 2.35, "Sn–S": 2.74}}, "ground_state": {"method": "r²SCAN", "program": "dft", "energy_above_hull_meV_per_atom": 88}, "notes_on_the_results": {"notes": ["The cell didn't keep the structure that is given, since its atoms moved up to 1.1 Å from their sites, so its values are those of a distorted form.", "The valence top has only 4% of its weight at Γ and the conduction bottom has only 18% of its weight at Γ. So the gap is neither direct nor indirect, and may be that of an impurity level within ZnS's gap.", "The gap with spin–orbit coupling has no value, since the valence top's levels lie 0.26 eV apart in this cell, and the coupling moves them differently. Taken as it stands, the coupling's change of −0.06 eV would give 1.96 eV.", "The bowing has no value, since a band edge is unlike the end members'. Taken as they stand, the gaps would give 13.83 eV.", "That figure is of the gap at Γ, which is 3.38 eV in ZnS and 5.19 in SnS.", "By a learned potential, SnS would distort in this structure and gain 254 meV per atom. Its energy and volume leave that out, while the alloy's cell was free to distort, so the mixing energy may be too low, and the departure from Vegard's law may be the distortion's.", "Among measured and predicted phases the hull is of ZnS (F-43m) and SnS (Pnma), and lies 53 meV per atom below the end members in this structure, from which the mixing energy is taken.", "The structure is the supercell's average, in ZnS's symmetry, and the atoms lie up to 1.10 Å from its sites. A learned potential took the relaxation's first steps, and DFT finished it."]}, "run_times": {"this_property": ["r²SCAN single point, 3 runs (2 atoms): from 5 s (6×6×6 k-mesh, spin-polarised) to 6 s (360 k-points) on 4 vCPUs, summing to 16 s.", "r²SCAN relaxation (2 atoms, 6×6×6 k-mesh, 4 steps): 4 s on 4 vCPUs (Intel Xeon).", "r²SCAN single point with band energies, 3 runs (2 atoms): from 4 s (6×6×6 k-mesh, bands at 2 k-points) to 5 s (6×6×6 k-mesh, bands at 68 k-points) on 4 vCPUs, summing to 13 s.", "The learned potential PET-MAD, first guess at the structure, which DFT may not use (2 atoms): 8 s on 4 vCPUs (AMD EPYC).", "r²SCAN single point, 6 runs (2 atoms): from 5 s (5×5×5 k-mesh, spin-polarised) to 11 s (360 k-points) on 4 vCPUs, summing to 37 s.", "r²SCAN relaxation, 3 runs (2 atoms): from 5 s (5×5×5 k-mesh, 2 steps) to 7 s (9×9×9 k-mesh, 5 steps) on 4 vCPUs (AMD EPYC), summing to 18 s.", "r²SCAN relaxation (90 atoms, 2×2×2 k-mesh, 8 steps): 1.9 min on 16 vCPUs (AMD EPYC).", "r²SCAN single point with band energies, 3 runs (2 atoms): from 4 s (7×7×7 k-mesh, bands at 6 k-points) to 6 s (45 k-points, bands at 3 k-points) on 4 vCPUs (Intel Xeon), summing to 15 s.", "r²SCAN single point with band energies (90 atoms, 1 k-point, bands at 1 k-point): 14 s on 16 vCPUs (AMD EPYC).", "The learned potential PET-MAD, relaxations of the shaken end members, with the choice of their supercell (90 atoms): 3.4 min on 4 vCPUs (AMD EPYC).", "HSE06 single point with band energies, 2 runs (2 atoms, bands at 3 k-points): 6 s (6×6×6 k-mesh) and 8 s (45 k-points) on 16 vCPUs (AMD EPYC).", "HSE06 single point with band energies, 2 runs (2 atoms, bands at 3 k-points): 5 s (6×6×6 k-mesh) and 7 s (45 k-points) on 16 vCPUs (AMD EPYC).", "icet and the learned potential PET-MAD, search for a special quasirandom structure, and its relaxation to start DFT from (90 atoms): 2.4 min on 4 vCPUs (AMD EPYC).", "r²SCAN+SOC single point with band energies (2 atoms, 45 k-points, bands at 3 k-points): 5 s on 4 vCPUs (AMD EPYC).", "r²SCAN+SOC single point with band energies (2 atoms, 45 k-points, bands at 3 k-points): 9 s on 4 vCPUs (Intel Xeon).", "r²SCAN+SOC single point with band energies (90 atoms, 1 k-point, bands at 1 k-point): 43 s on 16 vCPUs (AMD EPYC).", "HSE06 single point with unfolded bands (90 atoms, 1 k-point, bands at 1 k-point): 11 min on 16 vCPUs (AMD EPYC).", "Together these used 4.4 vCPU-hours.", "Its runs, timed or not, include those on its pure end members."]}}